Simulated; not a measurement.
{"formula": "CaNi2P2", "space_group": "I4/mmm", "property": "optical response and colour of a metal", "method": {"name": "r²SCAN", "program": "dft", "known_error": "In our tests on 21 metals, its reflectance near 633 nm missed the measured one by 4 percentage points in the median, but by 19 to 28 in copper, TiN and AuAl₂, and in an earlier test by 38 in VN."}, "notes": ["The spectrum is that of independent particles, without local fields or spin–orbit coupling. The free electrons' damping isn't calculated, but taken as 0.1 eV. The transitions between bands are smeared by 0.1 eV, and their lifetimes, which would smooth peaks and dips, are left out.", "A reflectance is a flat surface's at normal incidence, and the colour is that of its mirror reflection in daylight. They and ε are means over polarisations. The film is free-standing and has that mean ε, and the sunlight is AM1.5G. The sphere is far smaller than the wavelength, and a value for a range is a mean over photon energy. The dip is the lowest clear local minimum from 390 to 750 nm, and its place is only rough.", "The lowest plasmon is taken as the first energy at which ε₁ rises through zero with an ε₂ under 2, or under 5 if that zero is sharp. The strongest peak of energy loss can lie far higher. Over 8 eV ε₁ often grazes zero, so the plasmon can be many eV wide, and another zero could have counted. Its energy hasn't been tested against measurement."], "values": {"unscreened_plasma_energy_of_free_electrons_eV": 4.68, "least_unscreened_plasma_energy_over_polarisations_eV": 4.36, "polarisation_of_plasmon_and_onset": "along c", "lowest_plasmon_eV": 16.59, "interband_onset_eV": null, "reflectance_percent": {"450 nm": 42, "550 nm": 38, "633 nm": 43, "650 nm": 42}, "permittivity_at_633_nm": {"ε1": 1.5, "ε2": 11}, "dip_in_reflectance": {"wavelength_nm": 540, "reflectance_percent": 38}, "interband_ε2": {"0.5 eV": 37, "0.75 eV": 24, "1 eV": 15, "1.25 eV": 11, "1.5 eV": 11, "2 eV": 10, "3 eV": 11, "5 eV": 6.1}, "colour_CIELAB": {"L*": 70, "a*": 4, "b*": -2, "C*": 5}, "sunlight_absorbed_by_an_opaque_piece_percent": 50, "daylight_through_a_10_nm_film_percent": 40, "width_of_hyperbolic_range_eV": 0.0, "absorption_of_a_small_sphere_in_water_um2_per_um3": {"400 to 700 nm": 17, "700 to 1350 nm": 10}, "mean_interband_ε2_from_800_to_2500_nm": 19}, "structure": {"cell": {"a": 3.891, "c": 9.311}, "sites": [["Ca", "2a", 0, 0, 0], ["Ni", "4d", 0, 0.5, 0.25], ["P", "4e", 0, 0, 0.3751]], "relaxed_in": "r²SCAN", "starting_structure": "a calculated one from the Materials Project"}, "ground_state": {"method": "r²SCAN", "program": "dft", "energy_above_hull_meV_per_atom": 0, "magnetic_order": "none"}, "notes_on_the_results": {"notes": ["The DFT code found the electrons' ground state again for the spectrum, with its own PAW datasets, at the structure that an earlier build had relaxed. The spectrum's ε₁ includes, at each photon energy, the part from the empty bands above those that are summed, and from the atoms' cores where their datasets allow that.", "The free electrons' plasma energy is 4.68 eV (4.4 across c and 5.3 along c). The plasmon is given for light polarised along c, where the crystal conducts best. That polarisation's ε₁ first rises through zero at 2.31 eV, but with an ε₂ of 8.2 that is too damped to count as a plasmon. The lowest zero that is sharp, or has little loss, is the plasmon at 16.59 eV.", "Up to 8 eV, the mean ε₂ of the transitions between bands has local peaks of 38 at 0.5 eV and 13 at 2.8 eV. For light polarised along c, the ε₂ of the transitions between bands is already over 1 at 0.3 eV, the lowest energy that is looked at, so no onset is given. A clear window, in which it stays under 1 just above the plasmon, is looked for only where the plasmon lies under 5 eV.", "At 633 nm, by axis, ε is 5.7 + 9.1i across c and −6.9 + 14i along c. Depending on the polarisation, it reflects 34% across c and 60% along c, a contrast of 26 points.", "The absorption of a small sphere of it in water has no strong, clear peak between 0.5 and 5 eV, but rises to 54 μm² per μm³ by 5 eV. The sphere's plasmon needs ε₁ near −3.5 and a small ε₂.", "From 1.37 eV to 2.31 eV, ε₁ is negative for one polarisation and positive for another, and that is the widest of several such stretches. But to count as hyperbolic it has to be larger in size than ε₂ in both, and no such range is 0.05 eV wide. Within that stretch it comes nearest at 2.04 eV, where ε is 5.9 + 9.4i across c and −6.1 + 11i along c.", "ε₁ only grazes zero at the plasmon of 16.59 eV, so a small change in ε₁ would remove that crossing. At energies just above the plasmon it stays under 0.01, and it turns negative again at 16.70 eV. Its widest positive stretch after that is from 18.21 eV to the spectrum's end, at 24.00 eV."]}, "run_times": {"this_property": ["r²SCAN single point with independent-particle optics (5 atoms, 864 k-points, 39 empty bands, k·p interpolation between the k-points): 11 s on 16 vCPUs (Intel Xeon)."]}}